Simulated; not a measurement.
{"material": "amorphous La₂₉Ti₂₆Ta₂₄Si₂₁ oxide", "family": "optical oxide films and glasses", "design": {"base": "Ti", "second": "Ta", "second_percent": 24, "third": "Si", "third_percent": 21, "fourth": "La", "fourth_percent": 29}, "nominal_atomic_percent": {"La": 9.75, "O": 66.39, "Si": 7.06, "Ta": 8.07, "Ti": 8.74}, "method": "One cell of this glass, which learned potentials quenched from the melt and DFT then relaxed. One cell's values scatter about the glass's. Springs kept the hot anions from pairing. So fast a quench leaves more disorder than a real glass has, and the composition may really crystallise or unmix. VASP then calculated the cells in r²SCAN+rVV10 at one k-point, without spin. A cell counts as relaxed if no force is over 0.15 eV/Å. A learned potential proposes how the ions follow a strain or a field, and directions in which it slides are pinned. That can leave one cell's modulus a fifth too high. The moduli are Voigt's averages, an upper bound. Neighbours are counted within 1.32 times the cation's usual distance to its three nearest anions, and their means are over the cations. The mean bond length averages each kind of bond's median. The formation energy is from the elements' crystals and molecules, whose runs had their own cutoff and k-meshes, with no correction. The electrons' responses are plain r²SCAN's. The spectrum is of independent electrons on a finer mesh, with the empty bands raised by HSE06's shift. Tauc's line is fitted where α is 30,000 to 200,000 per cm, and no gap is given where it ends well below the cells' lowest transitions. The index is at 633 nm, from ε∞ in a finite field, with that spectrum's dispersion.", "check_against_measurements": {"summary": "Against measurements on dense films and bulk glasses of oxides and oxynitrides, this method's mean error, and its root-mean-square error in a change, were: density 1% low and 5% (45 cases); Young's modulus 18% low and 21% (29 cases); index 1% high and 3% (34 cases); dielectric constant κ 3% low and 37% (76 cases); Tauc gap 13% low and 23% (31 cases, and 1 with no value). Over amorphous materials of all sorts, they were 1% high and 2% for 50 bond lengths, and 1% high and 13% for 53 coordination numbers. No formation energy or thermal conductivity was compared.", "properties": {"density": {"bar": "met", "least_change_taken_as_resolved": "12%"}, "Young's modulus": {"bar": "missed, with an error in a change of 21% (23% among films), against a bar of 11% and 64% for predicting no change", "least_change_taken_as_resolved": "26%"}, "refractive index": {"bar": "missed, with an error in a change of 4.1% among films, against a bar of 3.5% and 19% for predicting no change", "least_change_taken_as_resolved": "7%"}, "dielectric constant κ": {"bar": "missed, with an error in a change of 37% (45% among films), against a bar of 15% and 90% for predicting no change", "least_change_taken_as_resolved": "57%"}, "Tauc gap": {"bar": "missed, with an error in a change of 23%, against a bar of 9% and 39% for predicting no change", "least_change_taken_as_resolved": "26%"}, "mean bond length": {"bar": "missed, with an error in a change of 2.7% among films, against a bar of 2% and 22% for predicting no change", "least_change_taken_as_resolved": "4%"}, "mean coordination number": {"bar": "missed, with an error in a change of 13% (15% among films), against a bar of 10% and 69% for predicting no change", "least_change_taken_as_resolved": "17%"}}}, "atoms_in_the_cell": {"La": 10, "O": 67, "Si": 7, "Ta": 8, "Ti": 9}, "density_g_per_cm3": 5.677, "youngs_modulus_gpa": 104.591, "mean_coordination": 5.882, "mean_bond_length_angstrom": 2.131, "formation_energy_ev_per_atom": -3.339, "static_dielectric_constant": 18.719, "refractive_index": 2.048, "tauc_gap_ev": 4.488, "bulk_modulus_gpa": 87.328, "shear_modulus_gpa": 40.215, "electronic_dielectric_constant": 4.044, "hse06_gap_between_levels_at_gamma_ev": 4.454, "failures": [], "structure_from_the_learned_potential": {"cubic_cell_side_angstrom": 11.052, "positions_angstrom": {"La": [[9.714, 5.245, 1.272], [6.013, 3.554, 10.839], [4.855, 4.418, 6.475], [0.894, 2.999, 7.51], [7.315, 8.932, 8.852], [4.538, 1.612, 3.155], [9.457, 8.998, 4.469], [8.922, 1.307, 2.985], [1.495, 1.981, 0.505], [1.561, 7.658, 7.514]], "O": [[0.139, 9.216, 9.325], [7.989, 8.099, 6.263], [1.044, 1.715, 5.099], [1.303, 8.997, 0.837], [3.651, 1.14, 7.541], [3.64, 5.681, 4.229], [8.286, 2.711, 10.92], [6.71, 10.78, 7.34], [2.869, 0.105, 1.999], [5.73, 10.508, 2.292], [0.654, 5.341, 8.541], [5.567, 6.637, 5.763], [1.068, 6.926, 4.941], [6.973, 7.754, 3.711], [5.598, 9.255, 5.549], [3.471, 6.005, 7.431], [0.183, 2.266, 2.533], [3.47, 4.67, 0.519], [5.427, 0.711, 5.375], [2.907, 9.4, 8.241], [1.652, 9.213, 3.634], [3.279, 0.259, 10.391], [7.925, 5.488, 7.016], [7.122, 8.253, 1.059], [2.709, 3.478, 2.823], [3.31, 8.05, 5.826], [9.726, 7.765, 1.497], [10.905, 0.327, 0.276], [3.781, 2.614, 5.384], [9.469, 4.634, 9.679], [1.306, 4.307, 5.538], [9.235, 6.354, 4.501], [9.159, 9.426, 10.788], [5.275, 4.849, 8.902], [7.839, 10.663, 4.882], [10.636, 2.213, 9.626], [2.178, 3.422, 9.485], [4.046, 8.545, 3.386], [8.928, 7.246, 9.085], [7.369, 5.579, 0.494], [5.245, 6.695, 1.697], [10.086, 4.327, 6.629], [8.598, 10.012, 2.36], [0.474, 9.722, 6.109], [0.971, 0.549, 8.497], [8.755, 0.207, 8.85], [8.284, 3.948, 2.53], [5.207, 8.016, 7.87], [5.834, 7.247, 10.149], [3.055, 0.08, 5.134], [0.305, 6.612, 10.76], [10.486, 6.863, 6.802], [9.029, 2.499, 5.075], [7.002, 4.558, 4.8], [6.739, 2.186, 3.479], [10.599, 10.934, 3.861], [8.631, 2.76, 8.157], [6.684, 2.628, 6.729], [6.168, 10.384, 10.329], [2.879, 6.617, 9.868], [2.546, 6.764, 2.275], [5.48, 4.188, 2.584], [6.052, 1.881, 9.265], [10.991, 4.72, 3.509], [4.24, 9.057, 0.944], [0.721, 4.229, 0.541], [5.03, 1.669, 0.888]], "Si": [[6.501, 10.585, 5.738], [8.626, 8.951, 1.196], [4.861, 8.028, 6.291], [3.959, 1.122, 5.974], [6.41, 6.838, 0.525], [6.915, 3.786, 3.324], [9.232, 3.022, 9.68]], "Ta": [[1.687, 5.112, 10.202], [1.169, 10.72, 4.775], [4.864, 10.852, 0.41], [9.531, 5.845, 8.101], [1.131, 3.229, 3.857], [3.805, 5.344, 2.233], [7.47, 6.67, 5.228], [10.468, 11.016, 9.59]], "Ti": [[2.643, 9.361, 1.987], [7.199, 1.418, 8.113], [10.963, 8.312, 10.998], [10.892, 5.559, 5.24], [2.738, 11.024, 8.671], [5.603, 8.687, 2.582], [2.69, 7.258, 4.179], [8.278, 3.511, 6.232], [4.468, 6.469, 8.926]]}}, "structure_relaxed_by_dft": {"cubic_cell_side_angstrom": 10.989, "positions_angstrom": {"La": [[9.735, 5.295, 1.38], [5.948, 3.562, 10.731], [4.697, 4.416, 6.357], [0.833, 2.887, 7.528], [7.305, 8.856, 8.736], [4.597, 1.583, 3.047], [9.315, 8.957, 4.395], [8.984, 1.356, 2.904], [1.56, 1.936, 0.568], [1.545, 7.643, 7.5]], "O": [[0.17, 9.16, 9.292], [7.952, 8.06, 6.273], [1.012, 1.642, 5.244], [1.3, 8.97, 0.836], [3.43, 1.336, 7.381], [3.613, 5.63, 4.197], [8.173, 2.586, 10.922], [6.613, 10.732, 7.286], [2.859, 0.12, 1.974], [5.691, 10.444, 2.228], [0.609, 5.271, 8.549], [5.543, 6.613, 5.682], [1.038, 6.866, 4.903], [7.001, 7.728, 3.703], [5.534, 9.243, 5.461], [3.438, 6.004, 7.34], [0.414, 2.168, 2.679], [3.504, 4.711, 0.444], [5.329, 0.805, 5.355], [2.936, 9.447, 8.044], [1.641, 9.11, 3.619], [3.251, 0.245, 10.295], [7.882, 5.465, 6.984], [7.092, 8.238, 1.031], [2.788, 3.498, 2.707], [3.269, 8.011, 5.76], [9.679, 7.799, 1.511], [10.805, 0.356, 0.37], [3.551, 2.615, 5.105], [9.4, 4.585, 9.756], [1.378, 4.277, 5.649], [9.208, 6.282, 4.454], [9.114, 9.422, 10.683], [5.227, 4.819, 8.77], [7.747, 10.645, 4.829], [10.523, 2.157, 9.61], [2.167, 3.363, 9.455], [4.042, 8.483, 3.338], [8.927, 7.178, 9.083], [7.376, 5.555, 0.55], [5.242, 6.694, 1.717], [10.006, 4.272, 6.619], [8.505, 10.046, 2.3], [0.414, 9.605, 6.098], [0.932, 0.516, 8.49], [8.689, 0.217, 8.765], [8.347, 3.932, 2.564], [5.182, 7.977, 7.795], [5.821, 7.162, 10.079], [3.038, 0.015, 5.0], [0.339, 6.555, 10.752], [10.447, 6.775, 6.801], [8.945, 2.431, 5.098], [6.96, 4.506, 4.776], [6.77, 2.156, 3.399], [10.539, 10.836, 3.808], [8.492, 2.797, 8.186], [6.583, 2.621, 6.707], [6.17, 10.289, 10.217], [2.831, 6.625, 9.748], [2.52, 6.713, 2.241], [5.519, 4.171, 2.516], [5.894, 1.847, 9.202], [0.076, 4.576, 3.577], [4.184, 8.999, 0.872], [0.754, 4.195, 0.603], [4.956, 1.669, 0.799]], "Si": [[6.407, 10.592, 5.681], [8.571, 8.966, 1.158], [4.823, 8.002, 6.214], [3.797, 1.163, 5.828], [6.402, 6.804, 0.535], [6.933, 3.762, 3.284], [9.129, 2.98, 9.709]], "Ta": [[1.705, 5.065, 10.186], [1.124, 10.618, 4.78], [4.851, 10.757, 0.352], [9.526, 5.749, 8.124], [1.359, 3.163, 3.983], [3.799, 5.301, 2.222], [7.471, 6.584, 5.274], [10.358, 10.959, 9.611]], "Ti": [[2.652, 9.312, 1.973], [7.093, 1.418, 8.086], [10.928, 8.26, 10.934], [10.854, 5.473, 5.253], [2.717, 0.047, 8.571], [5.64, 8.616, 2.617], [2.63, 7.237, 4.131], [8.185, 3.471, 6.221], [4.445, 6.444, 8.856]]}}, "run_times": ["melt and quench on the learned potential PET-MAD-S 1.6 (with VASP's single points, to correct its pressure), 6 runs (99 to 101 atoms): 6,415 to 9,959 s each on 4 vCPUs (AMD EPYC).", "r²SCAN+rVV10 relaxation in VASP, 6 runs (99 to 101 atoms): 720 to 6,295 s each on 16 vCPUs (AMD EPYC, Intel Xeon).", "r²SCAN response to a field in VASP, 4 runs (99 to 101 atoms): 1,494 to 3,068 s each on 16 vCPUs (AMD EPYC, Intel Xeon).", "r²SCAN+rVV10 force constants in VASP, 4 runs (99 to 101 atoms): 1,261 to 1,663 s each on 16 vCPUs (AMD EPYC, Intel Xeon).", "r²SCAN+rVV10 elastic constants in VASP, 5 runs (99 to 101 atoms): 1,446 to 2,418 s each on 16 vCPUs (AMD EPYC, Intel Xeon).", "HSE06 levels in VASP, 4 runs (99 to 101 atoms): 296 to 678 s each on 16 vCPUs (AMD EPYC).", "r²SCAN optical spectrum in VASP, 4 runs (99 to 101 atoms): 682 to 1,297 s each on 16 vCPUs (AMD EPYC, Intel Xeon).", "r²SCAN+rVV10 elastic constants in VASP, with no result: 1,748 s on 16 vCPUs (AMD EPYC).", "r²SCAN response to a field in VASP (again, by damped steps, as the Born charges had missed their sum rule) (99 atoms): 1,979 s on 16 vCPUs (Intel Xeon)."]}